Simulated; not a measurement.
{"series": "Guests put into the same voids of amorphous WN, in which only the guest changes", "guest": "Na", "host": "amorphous WN", "what": "One extra Na atom, put in turn into each cell's roomiest void and the roomiest that lies 4.5 Å or more from that, and the lowest way that was found out of the place in which it comes to rest. That can be the site of a host atom, which it has pushed away. These are single hops, often uphill or with neighbours moving too, and not a path across the film.", "method": "Plane-wave PAW DFT in our DFT code, in neutral cells at the host's own lattice, with a Gaussian smearing of 0.1 eV and no vibrational terms. r²SCAN relaxed the atoms to about 0.025 eV/Å, and ran climbing-image elastic bands to 0.06, at the one k-point (¼, ¼, ¼) and without the program's default test that a top has only one unstable direction. Its energies are single points with a search for lower electronic states, on a shifted 2×2×2 mesh, with a smooth cutoff centred on 510 eV, and are extrapolated to no smearing. PBEsol and RPBE have the same structures, scaled to the host's volume in that functional, with no relaxation or search of their own, so a very low barrier can come out negative. They start from r²SCAN's state, or for a foreign guest from V to Ni afresh, with a moment on it.", "search": "The learned potential PET-MAD-S 1.6 let the guest fall, up to six times, to any lower state that it found within 2 Å or behind a barrier under 0.3 eV. It then pulled it in up to 16 directions until it rested in a well 2 Å or more away, and relaxed up to six of those paths. r²SCAN ran up to four of the lowest. From r²SCAN's start, another learned potential then made bands to up to 32 points around the guest, and r²SCAN ran up to three of the lowest. Where r²SCAN met a lower start, both searches proposed again from there, for up to six rounds in all. r²SCAN's lowest band from the last start that moves the guest 1.8 Å or more is given, with any that ends in a well preferred. In 2 of the voids a like guest's result pointed to a much lower path or site, so its path, or its whole structure with this guest in its place, was tried too, with more rounds from any lower start. ", "definitions": "The solution energy is the cell's with the guest, less the host's and that of an atom of the guest's element. Where the host relaxed to a lower state once the guest was taken out, that state is the reference (host_settled_by_eV). The barrier is the path's top over its start, and the top over the element is the sum of those two. Any settling of the glass along the path counts in its top and end. An element's reference is its crystal, relaxed in each functional: body-centred cubic Na. A rate is (kT/h) exp(−barrier/kT), with that prefactor assumed, for a guest that is already at the start. It ignores the hop back, and so is no rate of diffusion. Neighbours lie within 0.45 Å of the sum of the two covalent radii. Charges and volumes are Bader's, and are null where the program warned of unstable basins at or beside the guest, and for Be, whose charges proved erratic. Moments are Hirshfeld's, and in a host that is otherwise no magnet a small one on the cell alone may be an artefact. atoms_near lists those within 3.6 Å of the guest, by their x, y and z from it in Å. band is at the one k-point, and gives each image's distance of the guest from its start in Å, and its energy in eV. Of the other bands, an unfinished one was usually stopped as too high, so its top is no saddle, and one to no well ends under 0.05 eV below its top. band's_warnings are the program's own codes. estimated_change_at_a_relaxed_volume_eV comes from the pressures and the bulk modulus, and isn't included in any value.", "lab_check": "This missed its check. It rests on three loose measurements of Cu's activation energy, with a mark of 25% on average. The last probably includes the energy of solution, and our mean top over the element is 58% under it. We found no value that we could use for amorphous Ta–N, Ta–Si–N, Ti–Si–N, W–N or a carbide. In 32 scored cases in metallic glasses the same barrier was on average 53% off, and too low in all. So these single hops' barriers and rates shouldn't be taken for those of long-range diffusion. No solution energy was checked.", "known_errors": "Sites differ, so in nitrides and carbides a case's mean solution energy has a standard error of about 0.24 eV (34% of its typical size), and its mean barrier one of 0.23 eV (18%). In other hosts those are 0.16 eV (26%) and 0.18 eV (16%). A missed path leaves a barrier too high, and a missed site leaves a solution energy too high and usually its barrier too low. A settling of the glass that no run exposed counts as binding, and leaves a solution energy too low. The later rounds of the search lowered the first round's top by over 0.1 eV in 161 of 791 voids. In 5% of hops the motion across the top is chiefly the host's, so the barrier of the guest's own step may differ. In 15 cases, a search twice as hard from another seed moved 90 solution energies by a mean of 0.24 eV (31% of their mean size): 22 down and 14 up by over 0.1 eV, and at worst by 2.0. It moved 88 barriers by a mean of 0.29 eV (22% of their mean size): 22 down and 24 up by over 0.1 eV, and at worst by 2.5. It moved those 15 cases' mean barriers by a mean of 0.16 eV (12% of their mean size). Going from the one k-point to the mesh moved 1309 barriers of voids and vacancies by a mean of 0.05 eV (5% of their mean size), and a 3×3×3 mesh then moved 16 voids' barriers by a mean of 0.02 eV (1% of their mean size). VASP's r²SCAN, on the same structures, differed from 23 barriers by a mean of 0.005 eV (0.5% of their mean size). The test of a top's order left 13 voids' barriers unchanged, 12 of them in metallic glasses. Three more, in trial cells of nitrides, gave no comparison, as the repeat found a lower start. No larger cell was tried.", "the_host": {"cells": "3 periodic cells with no surface, chosen from four or five for a low energy and no strong Bragg peak, though so small a cell can be partly ordered or demixed. Learned potentials quenched them from the melt (NEP89, under 1 GPa, at about 200 and 500 K/ps; PET-MAD-S 1.6 at about 300 K/ps), with springs to keep hot anions from pairing. The learned PET-MAD-S 1.6 annealed each briefly and kept whichever of 360 or more local disturbances, swaps of unlike atoms among them, lowered it, and r²SCAN relaxed it to about zero stress. Such a glass can still settle further, and a deposited film can be more porous, less pure or crystalline.", "atoms_in_a_cell": {"N": 56, "W": 56}, "in_r²SCAN_without_spin": {"density_g_cm3": 14.01, "one_cell's_rough_bulk_modulus_GPa": 280, "states_at_the_Fermi_level_per_eV_and_atom": 0.3, "mean_Bader_charges_e": {"N": -1.47, "W": 1.47}}}, "over_the_voids": {"solution_energy_eV": {"count": 6, "mean": {"RPBE": 0.09}, "r²SCAN's_range": [-1.04], "r²SCAN's_standard_error": 0.24, "methods'_agreement_beyond_0.05_eV": {"on_each_member's_sign": {"agree": 4, "disagree": 2}, "on_each_pair's_order": {"agree": 14, "disagree": 1}}}, "barrier_eV": {"count": 6, "mean": {"PBEsol": 1.93, "RPBE": 1.84}, "r²SCAN's_range": [3.23], "r²SCAN's_standard_error": 0.37, "methods'_agreement_beyond_0.05_eV": {"on_each_member's_sign": {"agree": 6, "disagree": 0}, "on_each_pair's_order": {"agree": 14, "disagree": 1}}}, "top_over_the_element_eV": {"count": 6, "mean": {"PBEsol": 1.6, "RPBE": 1.93}, "r²SCAN's_range": [1.25], "r²SCAN's_standard_error": 0.2, "methods'_agreement_beyond_0.05_eV": {"on_each_member's_sign": {"agree": 6, "disagree": 0}, "on_each_pair's_order": {"agree": 11, "disagree": 3, "too_close_to_tell": 1}}}}, "voids": [{"cell": 1, "solution_energy_eV": {"r²SCAN": -0.28, "PBEsol": -0.13, "RPBE": 0.32}, "barrier_eV": {"r²SCAN": 1.55, "PBEsol": 1.16, "RPBE": 1.06}, "top_over_the_element_eV": {"r²SCAN": 1.26, "PBEsol": 1.03, "RPBE": 1.37}, "end_over_start_eV": {"r²SCAN": 0.44, "PBEsol": 0.07, "RPBE": 0.01}, "log10_of_the_hop's_rate_per_s": {"100 °C": {"r²SCAN": -8.0, "PBEsol": -2.8, "RPBE": -1.4, "spread": 6.6}, "400 °C": {"r²SCAN": 1.6, "PBEsol": 4.5, "RPBE": 5.2, "spread": 3.6}}, "in_r²SCAN": {"start's_distance_from_the_void_Å": 0.4, "at_the_start": {"neighbours": {"N": {"count": 7, "shortest_Å": 2.14, "mean_Å": 2.42}, "W": {"count": 10, "shortest_Å": 2.71, "mean_Å": 3.21}}, "charge_e": 0.84, "volume_Å³": 6.5, "moment_μB": 0.0}, "host_atoms_displaced_over_1_Å_at_the_start": {}, "rise_in_the_cell's_pressure_on_insertion_GPa": 0.66, "estimated_change_at_a_relaxed_volume_eV": {"solution_energy": 0.0, "barrier": -0.07}, "at_the_top": {"neighbours": {"N": {"count": 5, "shortest_Å": 2.04, "mean_Å": 2.33}, "W": {"count": 7, "shortest_Å": 2.6, "mean_Å": 3.11}}, "charge_e": 0.83, "volume_Å³": 7.0, "moment_μB": 0.0}, "moving_most_across_the_top": "the guest", "at_the_end": {"neighbours": {"N": {"count": 5, "shortest_Å": 2.17, "mean_Å": 2.35}, "W": {"count": 10, "shortest_Å": 2.72, "mean_Å": 3.27}}, "charge_e": 0.83, "volume_Å³": 7.0, "moment_μB": 0.0}, "jump_Å": 3.41, "neighbours_left_behind": 12, "other_atoms_that_moved_over_1_Å": ["W 1.1"], "band": [[0.0, 0.0], [0.0, 0.09], [0.1, 0.6], [0.2, 0.69], [0.2, 0.62], [0.1, 0.86], [0.7, 1.21], [1.5, 1.56], [2.2, 1.21], [2.9, 0.73], [3.4, 0.47]], "other_bands'_tops_eV": ["2.75", "3.61 (unfinished)", "6.39 (unfinished)"], "proposed_paths_that_gave_no_band": 2, "moved_with_spin": false, "rise_in_the_cell's_pressure_from_start_to_top_GPa": 1.7}}, {"cell": 1, "doubts": ["Some of these results are doubtful; see the notes after them."], "solution_energy_eV": {"PBEsol": 0.75, "RPBE": 1.12}, "barrier_eV": {"PBEsol": 0.79, "RPBE": 0.73}, "top_over_the_element_eV": {"PBEsol": 1.53, "RPBE": 1.85}, "end_over_start_eV": {"PBEsol": -0.37, "RPBE": -0.14}, "log10_of_the_hop's_rate_per_s": {"100 °C": {"r²SCAN": 1.7, "PBEsol": 2.2, "RPBE": 3.0, "spread": 1.3}, "400 °C": {"r²SCAN": 6.9, "PBEsol": 7.2, "RPBE": 7.7, "spread": 0.8}}, "host_settled_by_eV": {"r²SCAN": 0.02}, "in_r²SCAN": {"start's_distance_from_the_void_Å": 0.3, "at_the_start": {"neighbours": {"N": {"count": 5, "shortest_Å": 2.1, "mean_Å": 2.32}, "W": {"count": 11, "shortest_Å": 2.69, "mean_Å": 3.07}}, "charge_e": 0.8, "volume_Å³": 6.2, "moment_μB": 0.0}, "host_atoms_displaced_over_1_Å_at_the_start": {"N": 1}, "rise_in_the_cell's_pressure_on_insertion_GPa": 1.26, "estimated_change_at_a_relaxed_volume_eV": {"solution_energy": -0.03, "barrier": 0.0}, "at_the_top": {"neighbours": {"N": {"count": 6, "shortest_Å": 2.12, "mean_Å": 2.36}, "W": {"count": 11, "shortest_Å": 2.69, "mean_Å": 3.08}}, "charge_e": 0.81, "volume_Å³": 6.1, "moment_μB": 0.0, "atoms_near": "N -1.94 0.62 -0.58; N 0.89 1.96 -0.30; N 2.03 -0.52 0.77; N -0.27 -2.08 -1.33; N 0.00 0.69 -2.44; N 0.05 -2.14 1.45; W 1.61 -2.11 -0.45; W 1.01 -0.72 2.50; W -0.84 2.24 -1.43; W -2.16 -1.39 -1.19; W 2.83 1.12 -0.12; W -1.82 -1.47 1.98; N 0.95 1.36 2.60; W 1.75 0.02 -2.56; W -2.27 1.97 0.93; W 0.15 2.91 1.33; N -3.15 -1.36 0.55; W -0.96 0.76 3.28"}, "moving_most_across_the_top": "N, 5.0 Å from the guest", "at_the_end": {"neighbours": {"N": {"count": 5, "shortest_Å": 2.29, "mean_Å": 2.42}, "W": {"count": 8, "shortest_Å": 2.82, "mean_Å": 3.26}}, "charge_e": 0.85, "volume_Å³": 7.4, "moment_μB": 0.0}, "jump_Å": 2.28, "neighbours_left_behind": 9, "other_atoms_that_moved_over_1_Å": ["W 1.8"], "band": [[0.0, 0.0], [0.1, 0.76], [0.2, 0.67], [0.2, 0.66], [0.4, 0.6], [0.7, 0.4], [1.4, 0.01], [1.9, -0.36], [2.3, -0.45], [2.3, -0.36]], "band's_warnings": ["neb_end_point"], "other_bands'_tops_eV": ["1.09 (unfinished)", "1.09 (unfinished)", "1.09 (unfinished)", "2.07 (unfinished)"], "moved_with_spin": false, "rise_in_the_cell's_pressure_from_start_to_top_GPa": 0.07}, "notes_on_the_results": {"doubts": ["The motion across the top is chiefly that of other atoms, so the barrier of the hopping atom's own step may differ."]}}, {"cell": 2, "solution_energy_eV": {"PBEsol": -0.54, "RPBE": -0.12}, "barrier_eV": {"PBEsol": 2.69, "RPBE": 2.3}, "top_over_the_element_eV": {"PBEsol": 2.15, "RPBE": 2.18}, "end_over_start_eV": {"PBEsol": 2.51}, "log10_of_the_hop's_rate_per_s": {"100 °C": {"r²SCAN": -22.6, "PBEsol": -23.4, "RPBE": -18.2, "spread": 5.2}, "400 °C": {"r²SCAN": -6.5, "PBEsol": -7.0, "RPBE": -4.1, "spread": 2.9}}, "in_r²SCAN": {"start's_distance_from_the_void_Å": 0.3, "at_the_start": {"neighbours": {"N": {"count": 7, "shortest_Å": 2.32, "mean_Å": 2.47}, "W": {"count": 8, "shortest_Å": 2.78, "mean_Å": 3.05}}, "charge_e": 0.84, "volume_Å³": 6.8, "moment_μB": 0.0}, "host_atoms_displaced_over_1_Å_at_the_start": {}, "rise_in_the_cell's_pressure_on_insertion_GPa": 0.88, "estimated_change_at_a_relaxed_volume_eV": {"solution_energy": -0.02, "barrier": -0.16}, "at_the_top": {"neighbours": {"N": {"count": 5, "shortest_Å": 2.03, "mean_Å": 2.33}, "W": {"count": 8, "shortest_Å": 2.6, "mean_Å": 3.0}}, "charge_e": 0.8, "volume_Å³": 6.4, "moment_μB": 0.0}, "moving_most_across_the_top": "the guest", "at_the_end": {"neighbours": {"N": {"count": 5, "shortest_Å": 2.05, "mean_Å": 2.19}, "W": {"count": 8, "shortest_Å": 2.59, "mean_Å": 2.97}}, "charge_e": 0.8, "volume_Å³": 6.0, "moment_μB": 0.0}, "jump_Å": 3.81, "neighbours_left_behind": 11, "other_atoms_that_moved_over_1_Å": [], "band": [[0.0, 0.0], [0.2, 0.09], [0.7, 0.39], [1.3, 0.92], [1.7, 1.22], [2.2, 1.69], [2.5, 2.03], [2.9, 2.4], [3.3, 2.54], [3.6, 2.4], [3.8, 2.3]], "other_bands'_tops_eV": ["3.20", "3.20 (unfinished)", "4.07 (unfinished)", "4.23 (unfinished)"], "moved_with_spin": false, "rise_in_the_cell's_pressure_from_start_to_top_GPa": 2.37}}, {"cell": 2, "solution_energy_eV": {"r²SCAN": -0.49, "PBEsol": -0.81, "RPBE": -0.31}, "barrier_eV": {"r²SCAN": 1.73, "PBEsol": 1.71, "RPBE": 1.66}, "top_over_the_element_eV": {"r²SCAN": 1.25, "PBEsol": 0.9, "RPBE": 1.34}, "end_over_start_eV": {"r²SCAN": 1.39, "PBEsol": 1.37, "RPBE": 1.32}, "log10_of_the_hop's_rate_per_s": {"100 °C": {"r²SCAN": -10.5, "PBEsol": -10.2, "RPBE": -9.5, "spread": 1.0}, "400 °C": {"r²SCAN": 0.2, "PBEsol": 0.3, "RPBE": 0.7, "spread": 0.5}}, "in_r²SCAN": {"start's_distance_from_the_void_Å": 1.8, "at_the_start": {"neighbours": {"N": {"count": 5, "shortest_Å": 2.11, "mean_Å": 2.29}, "W": {"count": 7, "shortest_Å": 2.79, "mean_Å": 3.2}}, "charge_e": 0.84, "volume_Å³": 7.2, "moment_μB": 0.0}, "host_atoms_displaced_over_1_Å_at_the_start": {"W": 2}, "rise_in_the_cell's_pressure_on_insertion_GPa": 1.61, "estimated_change_at_a_relaxed_volume_eV": {"solution_energy": -0.05, "barrier": -0.02}, "at_the_top": {"neighbours": {"N": {"count": 5, "shortest_Å": 1.99, "mean_Å": 2.32}, "W": {"count": 7, "shortest_Å": 2.46, "mean_Å": 3.1}}, "charge_e": 0.82, "volume_Å³": 6.9, "moment_μB": 0.0, "atoms_near": "N 0.48 -1.81 -0.67; N -1.50 1.66 0.53; N 1.89 0.98 0.92; N -2.18 -0.68 -0.50; W 0.27 1.95 1.47; N 0.49 0.07 2.61; W -1.16 -1.76 -1.87; N -0.10 1.84 -2.31; W 1.66 -1.42 -2.09; W -0.80 2.86 -0.77; W -2.87 0.18 1.13; N 1.09 3.16 -0.12; N -2.24 -1.62 1.94; N -1.53 -0.21 -3.15; W -1.06 -0.53 3.33"}, "moving_most_across_the_top": "the guest", "at_the_end": {"neighbours": {"N": {"count": 5, "shortest_Å": 2.15, "mean_Å": 2.35}, "W": {"count": 7, "shortest_Å": 2.57, "mean_Å": 3.01}}, "charge_e": 0.82, "volume_Å³": 6.9, "moment_μB": 0.0}, "jump_Å": 3.08, "neighbours_left_behind": 8, "other_atoms_that_moved_over_1_Å": [], "band": [[0.0, 0.0], [0.6, 0.27], [1.3, 1.07], [1.8, 1.4], [2.3, 1.73], [2.8, 1.52], [2.9, 1.48], [3.1, 1.41]], "other_bands'_tops_eV": ["1.84", "1.95 (unfinished)", "4.72 (unfinished)"], "moved_with_spin": false, "rise_in_the_cell's_pressure_from_start_to_top_GPa": 0.41}}, {"cell": 3, "solution_energy_eV": {"r²SCAN": -0.35, "PBEsol": -0.32, "RPBE": 0.09}, "end_over_start_eV": {"PBEsol": 2.07, "RPBE": 2.02}, "log10_of_the_hop's_rate_per_s": {"100 °C": {"r²SCAN": -24.2, "PBEsol": -16.8, "RPBE": -17.5, "spread": 7.4}, "400 °C": {"r²SCAN": -7.4, "PBEsol": -3.3, "RPBE": -3.7, "spread": 4.1}}, "in_r²SCAN": {"start's_distance_from_the_void_Å": 0.7, "at_the_start": {"neighbours": {"N": {"count": 5, "shortest_Å": 2.18, "mean_Å": 2.4}, "W": {"count": 10, "shortest_Å": 2.81, "mean_Å": 3.13}}, "charge_e": 0.83, "volume_Å³": 6.7, "moment_μB": 0.0}, "host_atoms_displaced_over_1_Å_at_the_start": {}, "rise_in_the_cell's_pressure_on_insertion_GPa": 1.08, "estimated_change_at_a_relaxed_volume_eV": {"solution_energy": -0.02, "barrier": -0.03}, "at_the_top": {"neighbours": {"N": {"count": 5, "shortest_Å": 2.04, "mean_Å": 2.43}, "W": {"count": 10, "shortest_Å": 2.75, "mean_Å": 3.24}}, "charge_e": 0.82, "volume_Å³": 7.0, "moment_μB": 0.0}, "moving_most_across_the_top": "N, 2.3 Å from the guest", "at_the_end": {"neighbours": {"N": {"count": 6, "shortest_Å": 2.04, "mean_Å": 2.43}, "W": {"count": 9, "shortest_Å": 2.77, "mean_Å": 3.13}}, "charge_e": 0.82, "volume_Å³": 6.7, "moment_μB": 0.0}, "jump_Å": 2.69, "neighbours_left_behind": 9, "other_atoms_that_moved_over_1_Å": ["W 2.3", "W 2.0", "N 1.1"], "band": [[0.0, 0.0], [0.5, 0.36], [0.7, 0.82], [0.9, 2.14], [1.1, 2.36], [1.1, 1.62], [1.5, 1.79], [2.2, 2.58], [2.3, 2.51], [2.2, 2.44], [2.7, 2.36]], "other_bands'_tops_eV": ["2.59", "4.20", "4.95 (unfinished)", "4.95 (unfinished)", "7.14 (unfinished)"], "proposed_paths_that_gave_no_band": 1, "moved_with_spin": false, "rise_in_the_cell's_pressure_from_start_to_top_GPa": 0.74}}, {"cell": 3, "solution_energy_eV": {"r²SCAN": -1.04, "PBEsol": -0.97, "RPBE": -0.56}, "barrier_eV": {"r²SCAN": 3.23, "PBEsol": 3.05, "RPBE": 3.03}, "top_over_the_element_eV": {"r²SCAN": 2.19, "PBEsol": 2.08, "RPBE": 2.46}, "end_over_start_eV": {"r²SCAN": 1.74, "PBEsol": 1.75, "RPBE": 1.66}, "log10_of_the_hop's_rate_per_s": {"100 °C": {"r²SCAN": -30.7, "PBEsol": -28.3, "RPBE": -28.0, "spread": 2.7}, "400 °C": {"r²SCAN": -11.0, "PBEsol": -9.7, "RPBE": -9.5, "spread": 1.5}}, "host_settled_by_eV": {"r²SCAN": 0.2}, "in_r²SCAN": {"start's_distance_from_the_void_Å": 0.9, "at_the_start": {"neighbours": {"N": {"count": 5, "shortest_Å": 2.1, "mean_Å": 2.36}, "W": {"count": 9, "shortest_Å": 2.79, "mean_Å": 3.33}}, "charge_e": 0.84, "volume_Å³": 7.2, "moment_μB": 0.0}, "host_atoms_displaced_over_1_Å_at_the_start": {"W": 1}, "rise_in_the_cell's_pressure_on_insertion_GPa": 1.43, "estimated_change_at_a_relaxed_volume_eV": {"solution_energy": -0.2, "barrier": -0.12}, "at_the_top": {"neighbours": {"N": {"count": 4, "shortest_Å": 2.08, "mean_Å": 2.18}, "W": {"count": 10, "shortest_Å": 2.83, "mean_Å": 3.09}}, "charge_e": 0.81, "volume_Å³": 6.4, "moment_μB": 0.0, "atoms_near": "N 1.20 -0.39 -1.66; N -0.65 -1.81 0.87; N -1.71 1.32 -0.14; N 0.78 0.84 2.06; W -0.53 -0.63 2.71; W -0.56 2.54 -1.37; W 2.70 -1.10 -0.71; W -0.98 2.17 1.83; N -1.65 -0.88 -2.40; W 0.07 0.29 -3.06; N 0.33 3.03 0.40; W 2.47 1.34 1.29; W 0.82 -2.99 0.22; W -2.58 0.63 -1.85; W -3.03 0.52 1.03; N 1.31 -1.64 2.55; W 2.53 1.45 -1.78"}, "moving_most_across_the_top": "W, 3.1 Å from the guest", "at_the_end": {"neighbours": {"N": {"count": 4, "shortest_Å": 2.04, "mean_Å": 2.17}, "W": {"count": 10, "shortest_Å": 2.75, "mean_Å": 3.16}}, "charge_e": 0.82, "volume_Å³": 6.5, "moment_μB": 0.0}, "jump_Å": 3.28, "neighbours_left_behind": 10, "other_atoms_that_moved_over_1_Å": ["W 2.1"], "band": [[0.0, 0.0], [0.3, 0.36], [0.8, 0.48], [1.4, 0.94], [1.8, 1.39], [2.2, 2.31], [2.7, 2.88], [3.0, 3.33], [3.0, 2.16], [3.1, 1.97], [3.3, 1.73]], "moved_with_spin": false, "rise_in_the_cell's_pressure_from_start_to_top_GPa": 0.72}}], "run_times": ["a search for paths on the learned potential PET-MAD-S 1.6 (113 atoms): 8,144 s on 16 vCPUs (AMD EPYC).", "r²SCAN relaxations and elastic bands in our DFT code, for a guest in a void, 13 runs (113 atoms): 14 to 95 s each on one H200.", "searches for saddles and their ends with a learned potential, and not DFT, 6 runs (113 atoms): 24 to 121 s each on one shared H100.", "a search for paths on the learned potential PET-MAD-S 1.6, 2 runs (113 atoms): 2,321 to 3,203 s each on 4 vCPUs (AMD EPYC).", "r²SCAN relaxations and elastic bands in our DFT code, for a guest in a void, 4 runs (113 atoms): 13 to 75 s each on one H100.", "searches for lower electronic states, and single points in r²SCAN, PBEsol and RPBE, in our DFT code, 4 runs (112 to 113 atoms): 30 to 80 s each on one H100.", "searches for lower electronic states, and single points in r²SCAN, PBEsol and RPBE, in our DFT code, 8 runs (112 to 113 atoms): 27 to 82 s each on one H200.", "r²SCAN relaxation of an element's crystal in our DFT code (1 atoms): 8 s on 8 vCPUs (AMD EPYC).", "PBEsol relaxation of an element's crystal in our DFT code (1 atoms): 6 s on 8 vCPUs (AMD EPYC).", "RPBE relaxation of an element's crystal in our DFT code (1 atoms): 7 s on 8 vCPUs (AMD EPYC)."]}